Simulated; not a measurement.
{"material": "amorphous SiO₂/largely crystalline HfO₂ with an oxide layer of 50% Ta and 50% Zr, at 10.9×10¹⁴ cations/cm²", "family": "thinner and thicker dipole layers between amorphous silica and largely crystalline hafnia", "design": {"dopant": "Ta", "codopant": "Zr", "share": 50, "cations": 12}, "added_cations_1e14_per_cm2": {"Ta": 5.44, "Zr": 5.44}, "method": "Learned potentials made this structure. NEP89 quenched the two films, and PET-MAD relaxed them, and then, with every mass set to 25 u, melted the middle of the stack at 5000 K, held it at 3200 K for 4.5 ps, cooled it to 1400 K in 9 ps and then to 100 K, and relaxed it. r²SCAN at 500 eV (PAW, Γ point, dipole correction) then relaxed it for up to 12 steps, towards 0.12 eV/Å. Atoms tagged 0 stayed where the potentials put them, and those tagged 2 moved as one body. The undoped stacks' and crystalline oxides' values were calculated beforehand in the DFT code, with the same PAW files. A threshold shift is the vacuum step of a blank, which is the same stack with a layer of HfO₂, less this stack's. The blank's layer has as many cations as this one. What HSE06 adds to the blank is taken from a blank with eight. No cell was tested for whether bonds still join the silica to the hafnia.", "check_against_measurements": "At this dose the method failed its check. With La, Al and Y, mean shifts from the blank were 0.37 V off, where predicting no shift gives 0.29, though the three came out in the measured order. From the stack with no layer, which wasn't the check's zero, they were 0.20 V off. The measured values were interpolated or scaled from other doses, and the other elements and quantities are unchecked at this one. Measured with Ta alone, in other stacks: about +0.1 V from a cap of unknown dose (Sato et al., VLSI Symposium 2008). No measured shift was compared for Zr.", "limits": "There is no silicon channel, gate metal or fixed charge, and the layer was put at the interface by hand. The potentials have no explicit long-range electrostatics. PET-MAD's energies favour large dipoles more than r²SCAN's do, so it probably exaggerates differences between layers. The slab's free faces can set its gap. The melt's height is fixed by an assumed volume for each oxide, which the added thickness mostly repeats.", "note": "This is one small glass. Its step scatters from glass to glass by 0.6 to 1.2 V, depending on the layer, so only the mean of many is a prediction. A state's shares are as the DFT code divides it among the atoms, and another division would give other shares.", "zero_of_the_shifts": "The blank only adds HfO₂ to HfO₂, which should shift nothing, yet its vacuum step lies 0.41 ± 0.05 V from that of the stack with no layer, for an unknown cause. So the zero of these shifts is unsure by about that much, and those from the blank were mostly more negative than the measured ones. This layer's mean shift is negative from the blank and positive from the stack with no layer, so the calculation doesn't show which way it moves a threshold.", "threshold_shift_of_all_cells_V": {"mean": -0.177, "standard_error": 0.065, "cells": 128, "mean_from_the_stack_with_no_layer": 0.232}, "r2SCAN": {"vacuum_step_hafnia_less_silica_eV": -1.013, "slab_gap_eV": 3.8, "highest_filled_state_shares": {"O": 0.96, "Si": 0.0, "Hf": 0.04, "Ta": 0.0, "Zr": 0.0}, "lowest_empty_state_shares": {"O": 0.33, "Si": 0.0, "Hf": 0.05, "Ta": 0.5, "Zr": 0.11}, "threshold_shift_V": -1.534, "largest_force_left_eV_per_angstrom": 0.06, "dopants": {"Ta": {"effective_coordination_number": 5.39, "oxygen_bond_angstrom": 1.967, "share_of_its_oxygens_on_Si": 0.12, "share_of_its_oxygens_on_Hf": 0.42}, "Zr": {"effective_coordination_number": 5.33, "oxygen_bond_angstrom": 2.093, "share_of_its_oxygens_on_Si": 0.1, "share_of_its_oxygens_on_Hf": 0.58}}, "Si_O_Si_bridges": 45, "oxygens_on_one_Si": 6, "O_O_bonds": 0}, "structure_from_the_learned_potentials": {"cell_angstrom": [10.5, 10.5, 31.0], "elements": "O O Si O O O O Si Si O O Si O O O Si O O Si Si Si O O Si O O O Si O O Si Si O O O O O Si Si O O O Si Si O O Si O O Si O O O O O O O O O Si O Si Si O O O O Si Si O O Si Hf O O O Hf Hf O O O Hf O Hf O Hf Hf O O Hf Hf O O O O Hf O O O O Hf Hf O Hf Hf O O O O O O O O O Hf Hf Hf Hf O O O O O Hf O O Hf O O O O Hf O O O Hf Hf O O O Hf O O O O O O O O O O Ta O Ta Ta O Ta O Zr O O O O O O Ta O Zr O O O O O O Zr O O O O Zr Zr Zr Ta", "tags": "100010111010110001101101111100110011101101010001000101011110010100001000112212121111212222222122211212122112112211121222122111111112122211221221111111111111111111111111111111111111111", "positions_angstrom": [[10.197, 3.367, 9.779], [0.514, 7.755, 8.069], [7.578, 5.099, 6.107], [5.448, 2.96, 7.461], [8.039, 10.031, 10.573], [6.96, 9.418, 5.89], [8.297, 5.666, 14.201], [9.512, 4.578, 10.627], [2.647, 0.546, 9.501], [1.35, 4.02, 5.523], [9.8, 7.197, 12.957], [0.034, 3.964, 6.507], [1.319, 1.422, 9.572], [7.798, 6.859, 16.8], [3.249, 5.728, 5.753], [6.077, 6.374, 8.361], [7.47, 6.648, 5.533], [9.856, 5.952, 9.815], [10.281, 1.756, 9.803], [3.808, 7.034, 6.517], [6.994, 3.112, 11.502], [7.96, 4.127, 10.71], [5.039, 7.69, 5.688], [8.041, 1.457, 14.004], [0.917, 8.77, 14.301], [5.512, 9.967, 10.41], [6.721, 1.823, 10.549], [4.943, 4.986, 10.752], [6.71, 7.757, 7.794], [0.316, 5.029, 7.699], [6.764, 0.31, 9.879], [0.507, 8.235, 12.817], [4.504, 6.445, 7.891], [2.979, 3.756, 7.594], [7.435, 2.676, 13.024], [9.759, 1.346, 11.262], [2.111, 4.947, 18.145], [4.164, 3.02, 8.418], [9.766, 5.675, 13.485], [8.528, 0.183, 13.147], [4.05, 3.232, 5.27], [1.933, 6.345, 9.63], [5.555, 2.891, 5.855], [9.161, 10.401, 11.692], [9.461, 0.794, 8.701], [3.743, 1.508, 8.827], [9.966, 0.881, 7.172], [3.078, 0.121, 10.999], [0.534, 10.145, 6.859], [2.902, 4.169, 6.003], [2.411, 9.718, 8.598], [5.943, 6.021, 9.949], [6.595, 4.036, 5.343], [5.712, 4.067, 11.873], [0.008, 2.388, 6.895], [3.775, 8.134, 10.721], [9.957, 4.707, 12.183], [3.697, 5.712, 11.465], [1.732, 7.457, 12.096], [0.559, 6.25, 8.71], [9.084, 4.483, 5.941], [4.262, 9.555, 11.334], [1.488, 8.949, 7.513], [4.416, 3.88, 9.723], [8.576, 0.774, 6.361], [6.12, 1.372, 5.68], [6.996, 5.216, 7.642], [7.029, 0.372, 6.616], [2.731, 6.918, 10.947], [2.605, 8.134, 6.627], [6.599, 0.377, 8.24], [6.583, 7.89, 6.17], [4.087, 3.903, 18.298], [0.196, 8.919, 21.603], [6.506, 5.467, 25.722], [1.587, 0.219, 23.916], [4.277, 3.641, 21.652], [2.698, 8.966, 24.198], [8.315, 1.981, 22.124], [9.364, 3.717, 23.717], [2.83, 1.932, 17.907], [1.342, 2.115, 19.549], [9.699, 10.093, 16.48], [9.548, 3.666, 21.554], [4.064, 1.969, 25.686], [1.592, 8.902, 20.158], [0.112, 0.215, 25.303], [4.117, 0.219, 23.722], [9.313, 1.968, 25.677], [2.701, 1.968, 24.206], [7.948, 5.466, 24.194], [9.311, 5.471, 25.673], [6.508, 8.962, 25.722], [3.086, 1.919, 22.126], [1.255, 1.967, 25.73], [5.363, 0.213, 25.307], [4.115, 3.716, 23.722], [5.334, 2.067, 18.439], [5.148, 7.891, 15.685], [6.834, 3.714, 23.915], [4.296, 7.26, 21.594], [5.362, 7.214, 25.3], [4.666, 5.842, 17.904], [5.362, 3.715, 25.308], [7.95, 1.966, 24.2], [8.193, 5.47, 22.088], [2.984, 0.072, 19.874], [1.585, 3.717, 23.916], [5.738, 0.08, 19.877], [2.887, 9.013, 21.995], [9.362, 7.215, 23.711], [6.834, 0.215, 23.912], [0.212, 5.455, 21.775], [5.486, 4.065, 19.854], [6.792, 2.021, 19.83], [0.11, 3.716, 25.305], [6.894, 8.914, 20.28], [2.698, 5.468, 24.2], [1.254, 5.469, 25.724], [9.366, 0.22, 23.715], [8.331, 6.85, 19.917], [4.112, 7.214, 23.716], [6.507, 1.963, 25.726], [4.265, 0.243, 21.591], [2.57, 8.812, 17.1], [8.032, 3.701, 20.111], [9.628, 0.388, 21.66], [0.037, 1.84, 17.975], [2.92, 5.436, 21.944], [0.319, 2.028, 21.574], [8.042, 1.565, 17.94], [0.109, 7.216, 25.297], [8.152, 8.861, 21.902], [1.581, 7.217, 23.905], [4.064, 8.964, 25.672], [7.948, 8.965, 24.192], [6.849, 5.443, 20.552], [2.889, 7.273, 20.049], [6.832, 7.216, 23.905], [1.256, 8.963, 25.722], [9.588, 7.142, 21.56], [9.314, 8.967, 25.668], [4.063, 5.469, 25.678], [5.539, 2.004, 21.485], [4.631, 9.598, 12.917], [7.154, 3.558, 16.141], [2.941, 3.542, 20.066], [2.713, 6.388, 16.043], [1.698, 3.447, 15.829], [0.331, 3.821, 19.87], [10.404, 9.381, 11.826], [0.917, 9.228, 16.174], [5.418, 9.019, 21.808], [4.025, 7.424, 17.114], [1.175, 5.291, 16.33], [5.675, 5.439, 14.705], [2.895, 1.976, 15.79], [0.335, 0.289, 19.892], [8.958, 3.01, 16.731], [5.835, 7.182, 20.185], [3.953, 2.235, 14.267], [0.358, 9.083, 18.294], [4.338, 3.417, 16.373], [4.404, 0.312, 16.156], [8.301, 0.445, 20.116], [9.45, 0.2, 18.342], [9.939, 4.765, 17.15], [9.388, 7.397, 18.083], [4.879, 8.786, 18.215], [0.426, 5.35, 14.535], [1.712, 0.465, 15.719], [5.437, 5.442, 21.983], [8.235, 9.042, 18.546], [0.266, 7.238, 16.564], [4.335, 0.259, 18.213], [0.348, 7.051, 19.76], [9.16, 2.094, 14.963], [7.085, 8.445, 14.329], [6.655, 0.998, 14.733], [5.646, 3.466, 14.868], [5.521, 9.784, 14.67], [1.655, 5.422, 20.226], [7.01, 6.75, 15.122]]}, "structure_after_r2SCAN": {"cell_angstrom": [10.5, 10.5, 31.0], "elements": "O O Si O O O O Si Si O O Si O O O Si O O Si Si Si O O Si O O O Si O O Si Si O O O O O Si Si O O O Si Si O O Si O O Si O O O O O O O O O Si O Si Si O O O O Si Si O O Si Hf O O O Hf Hf O O O Hf O Hf O Hf Hf O O Hf Hf O O O O Hf O O O O Hf Hf O Hf Hf O O O O O O O O O Hf Hf Hf Hf O O O O O Hf O O Hf O O O O Hf O O O Hf Hf O O O Hf O O O O O O O O O O Ta O Ta Ta O Ta O Zr O O O O O O Ta O Zr O O O O O O Zr O O O O Zr Zr Zr Ta", "tags": "100010111010110001101101111100110011101101010001000101011110010100001000112212121111212222222122211212122112112211121222122111111112122211221221111111111111111111111111111111111111111", "positions_angstrom": [[10.139, 3.314, 9.669], [0.514, 7.755, 8.069], [7.578, 5.099, 6.107], [5.448, 2.96, 7.461], [8.007, 9.967, 10.502], [6.96, 9.418, 5.89], [8.006, 5.465, 13.876], [9.412, 4.516, 10.471], [2.638, 0.553, 9.49], [1.35, 4.02, 5.523], [9.612, 7.03, 12.745], [0.034, 3.964, 6.507], [1.318, 1.431, 9.586], [7.492, 6.461, 16.52], [3.249, 5.728, 5.753], [6.077, 6.374, 8.361], [7.47, 6.648, 5.533], [9.803, 5.93, 9.754], [10.273, 1.721, 9.803], [3.808, 7.034, 6.517], [6.956, 3.04, 11.413], [7.862, 4.028, 10.514], [5.039, 7.69, 5.688], [7.908, 1.317, 13.894], [0.758, 8.483, 14.161], [5.475, 9.84, 10.341], [6.614, 1.728, 10.529], [4.96, 4.978, 10.742], [6.71, 7.757, 7.794], [0.316, 5.029, 7.699], [6.712, 0.234, 9.858], [0.352, 8.036, 12.667], [4.504, 6.445, 7.891], [2.979, 3.756, 7.594], [7.446, 2.569, 12.898], [9.742, 1.271, 11.248], [1.822, 4.59, 17.877], [4.164, 3.02, 8.418], [9.517, 5.512, 13.285], [8.457, 0.043, 13.075], [4.05, 3.232, 5.27], [1.94, 6.227, 9.572], [5.555, 2.891, 5.855], [9.124, 10.315, 11.627], [9.461, 0.794, 8.701], [3.743, 1.508, 8.827], [9.966, 0.881, 7.172], [3.072, 0.102, 10.973], [0.534, 10.145, 6.859], [2.902, 4.169, 6.003], [2.411, 9.718, 8.598], [5.947, 6.037, 9.955], [6.595, 4.036, 5.343], [5.706, 4.011, 11.832], [0.008, 2.388, 6.895], [3.642, 8.08, 10.589], [9.822, 4.543, 12.023], [3.707, 5.688, 11.457], [1.609, 7.279, 11.991], [0.559, 6.25, 8.71], [9.084, 4.483, 5.941], [4.191, 9.457, 11.226], [1.488, 8.949, 7.513], [4.426, 3.899, 9.699], [8.576, 0.774, 6.361], [6.12, 1.372, 5.68], [6.996, 5.216, 7.642], [7.029, 0.372, 6.616], [2.687, 6.822, 10.896], [2.605, 8.134, 6.627], [6.599, 0.377, 8.24], [6.583, 7.89, 6.17], [3.753, 3.513, 18.041], [-0.207, 8.507, 21.293], [6.083, 5.029, 25.376], [1.164, -0.219, 23.57], [3.915, 3.218, 21.34], [2.275, 8.528, 23.852], [7.886, 1.568, 21.753], [8.94, 3.279, 23.372], [2.481, 1.61, 17.614], [1.017, 1.687, 19.304], [9.447, 9.758, 16.187], [9.174, 3.254, 21.217], [3.64, 1.531, 25.341], [1.233, 8.487, 19.876], [-0.312, -0.223, 24.958], [3.694, -0.219, 23.376], [8.889, 1.53, 25.332], [2.278, 1.53, 23.861], [7.525, 5.028, 23.849], [8.888, 5.033, 25.328], [6.084, 8.524, 25.377], [2.666, 1.49, 21.773], [0.832, 1.529, 25.385], [4.939, -0.225, 24.962], [3.691, 3.278, 23.377], [4.96, 1.651, 18.171], [4.892, 7.562, 15.46], [6.41, 3.276, 23.57], [3.935, 6.822, 21.265], [4.938, 6.776, 24.955], [4.392, 5.468, 17.637], [4.938, 3.277, 24.962], [7.526, 1.528, 23.854], [7.794, 5.023, 21.747], [2.602, -0.306, 19.568], [1.161, 3.279, 23.571], [5.363, -0.29, 19.601], [2.479, 8.584, 21.662], [8.938, 6.777, 23.365], [6.411, -0.223, 23.567], [-0.188, 5.047, 21.454], [5.148, 3.62, 19.565], [6.44, 1.597, 19.552], [-0.314, 3.278, 24.96], [6.46, 8.495, 19.866], [2.275, 5.03, 23.855], [0.83, 5.031, 25.379], [8.942, -0.218, 23.37], [7.997, 6.366, 19.548], [3.689, 6.776, 23.371], [6.083, 1.525, 25.381], [3.887, -0.161, 21.271], [2.387, 8.576, 17.018], [7.716, 3.283, 19.695], [9.227, -0.046, 21.332], [-0.325, 1.486, 17.757], [2.528, 5.027, 21.626], [-0.09, 1.605, 21.278], [7.686, 1.152, 17.653], [-0.314, 6.778, 24.952], [7.727, 8.393, 21.525], [1.157, 6.779, 23.56], [3.641, 8.526, 25.327], [7.525, 8.527, 23.847], [6.492, 5.015, 20.208], [2.57, 6.87, 19.695], [6.409, 6.778, 23.56], [0.832, 8.525, 25.377], [9.182, 6.739, 21.225], [8.89, 8.529, 25.322], [3.639, 5.031, 25.332], [5.147, 1.587, 21.204], [4.504, 9.384, 12.804], [6.852, 3.306, 16.052], [2.59, 3.142, 19.774], [2.443, 6.135, 15.851], [1.403, 3.182, 15.54], [0.01, 3.404, 19.584], [10.336, 9.256, 11.719], [0.695, 8.936, 16.015], [5.009, 8.591, 21.44], [3.794, 7.085, 16.914], [0.899, 5.036, 16.119], [5.398, 5.091, 14.479], [2.58, 1.719, 15.514], [-0.038, -0.132, 19.604], [8.63, 2.786, 16.708], [5.483, 6.733, 19.882], [3.695, 1.951, 14.016], [0.043, 8.711, 18.007], [4.048, 3.067, 16.131], [4.196, -0.005, 15.909], [7.916, -0.002, 19.792], [9.094, -0.194, 18.052], [9.656, 4.609, 17.036], [9.09, 6.942, 17.776], [4.761, 8.416, 18.0], [0.118, 5.118, 14.363], [1.481, 0.153, 15.519], [5.06, 5.008, 21.656], [7.933, 8.617, 18.221], [0.051, 6.933, 16.321], [3.976, -0.155, 17.929], [0.018, 6.676, 19.477], [8.95, 1.913, 14.956], [6.875, 8.193, 14.17], [6.443, 0.879, 14.483], [5.403, 3.117, 14.684], [5.388, 9.554, 14.525], [1.283, 5.017, 19.939], [6.688, 6.449, 14.871]]}, "run_times": ["melt and quench of 2 cells with the learned potential PET-MAD, 64 runs (183 atoms): 2,191 to 5,471 s each on 4 vCPUs (AMD EPYC, Intel Xeon).", "r²SCAN relaxation, 128 runs (183 atoms): 156 to 1,100 s each on 16 vCPUs (AMD EPYC, Intel Xeon).", "HSE06 single point, 4 runs (183 atoms): 549 to 808 s each on 16 vCPUs (AMD EPYC)."]}